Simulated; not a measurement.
{"step": "cyclo[CH(O)CH2CH2CHCHCH]* → chd* + O*", "abbreviations": {"chd": "1,3-cyclohexadiene, C6H8"}, "face": "Ru(0001)", "about": "Part of a network of reactions for the thermal atomic layer deposition of Ru on itself. The slab was cut from the crystal at rev-vdW-DF2's lattice (a = 2.711, c = 4.276 Å), and is 6.4 Å thick, with its lowest 50% of atoms held. In rev-vdW-DF2's tests of this slab with Cl, CO and an adatom, a finer k-mesh than the energies' moved an energy of adsorption by up to 0.01 eV (0.5%), a wider cell (where the site was the same) by 0.01 eV (0.6%), and more held layers by 0.07 eV (3.3%), where the percentages are of those energies' mean size.", "method": "Plane-wave PAW DFT in our DFT code. rev-vdW-DF2 made the structures and vibrations, from starts that learned potentials proposed, and r²SCAN+rVV10, optB88-vdW and RPBE are single points on those structures. optB88-vdW is close kin to rev-vdW-DF2, so their agreement shows little, and RPBE has no dispersion, so it binds large fragments too weakly. A star marks what is adsorbed. Each fragment is alone in its cell on a clean face, where a film that grows is crowded and rough. Energies are electronic, with no zero-point energy unless they say so. The slab is Ru64, with its lowest 32 atoms held, in a cell of 1.02 nm² by 25 Å, with a dipole correction. Its k-mesh is 2×2 shifted for structures and 3×3 shifted for energies, which are extrapolated from a Gaussian smearing of 0.2 eV. Each energy had a search for lower electronic states. rev-vdW-DF2's also tested for a magnet, and the other methods have spin only where it found one. Wavenumbers are with the slab held still, so by the reduced mass the stretch of a bond to one of its atoms is too low, by up to about half where that atom is much the lighter. Reactants and products are each at their lowest found, and apart, from runs that aren't among those timed here. Atoms count as bonded within 1.22 times the sum of their covalent radii plus 0.1 Å, and hollows of different stacking aren't told apart.", "search": "The learned potential PET-MAD began 18 scans and 40 guesses with the bonds half made, and refined the lowest, which it also tried at 24 other places. Another learned potential climbed from 32 copies of the lowest tops. DFT tried 3 of the lowest paths, and a lower one may exist. Moves between sites and conformers are taken to be faster than the step. One calculator jumped between all these structures, which is the likely cause of any warning on its trajectory's energy.", "known_errors": ["Against 15 barriers of small molecules on Ru, Rh, Ir and NiAl, derived from measurements (three are those of functionals that match molecular beams, one of them RPBE), the mean absolute error was 0.41 eV (46% of the mean size) in rev-vdW-DF2, 0.50 (55%) in r²SCAN+rVV10, 0.35 (39%) in optB88-vdW and 0.16 (18%) in RPBE. On average rev-vdW-DF2 put the 7 from the gas 0.56 eV (77%) too low, the 5 splittings on the surface 0.29 eV (31%) too low and the 3 recombinations 0.28 eV (22%) too high. In rev-vdW-DF2, 29 differences between them of over 0.2 eV (0.87 on average) were 58% off, and 86% had the right sign. So rev-vdW-DF2 missed our pass mark (0.2 eV and 25%, with differences under 50% off and 85% right in sign). RPBE met it. Trends between faces are barely tested. No measured case had a halogen, a precursor or a large ligand, or was on Mo or a silicide.", "A random 162 steps were searched again on PET-MAD alone, about three times as hard and from another seed. In rev-vdW-DF2 its top was over 0.1 eV lower (about 14% of a typical barrier) in 24, and that much higher in 11. Only 10 of the lower ones were converged saddles that lead to the products, and those were at most 0.5 eV lower.", "As a test of the program alone, VASP made r²SCAN+rVV10 single points on the same structures for 1099 steps of smaller fragments without spin. Its barriers differed from our DFT code's by a mean 0.004 eV (0.6% of their mean size), and by at most 0.03."], "outcome": "The top is a saddle that was converged on DFT's forces, with a negative curvature along its mode. DFT relaxations from its two sides gave the structures before and after it. Those could stop at 0.05 eV/Å, so either may be a shelf and no true minimum.", "top_above_the_reactants_eV": {"rev-vdW-DF2": 0.63, "r²SCAN+rVV10": 0.72, "optB88-vdW": 0.59, "RPBE": 0.65, "range": "0.13 eV, 20% of their mean size (0.13 eV without RPBE)"}, "reaction_energy_eV": {"rev-vdW-DF2": -0.85, "r²SCAN+rVV10": -0.97, "optB88-vdW": -0.78, "RPBE": -0.69, "range": "0.28 eV, 34% of their mean size (0.19 eV without RPBE)", "signs": "agree"}, "rates": {"about": "By transition-state theory, at kT/h over the highest in free energy of the top and the two sides, with no tunnelling, diffusion or count of equivalent paths. Where two fragments meet, a constant is per site, and is to be multiplied by both coverages. The adsorbate's atoms vibrate harmonically on a rigid slab, with imaginary modes and those under 50 cm⁻¹ raised to that, which understates the entropy of what is loosely bound.", "°C": [200, 300, 400], "forward": {"rev-vdW-DF2_zero_point_change_to_the_top_eV": -0.08, "rev-vdW-DF2_prefactor_over_the_top_at_300_°C_per_s": "2.2e+13", "log10_rate_constant_per_s": {"rev-vdW-DF2": [7.4, 8.5, 9.3], "r²SCAN+rVV10": [6.4, 7.7, 8.6], "optB88-vdW": [7.8, 8.8, 9.6], "RPBE": [7.2, 8.4, 9.2], "range": [1.4, 1.1, 1.0], "range_without_RPBE": [1.4, 1.1, 1.0]}}, "backward": {"rev-vdW-DF2_zero_point_change_to_the_top_eV": 0.0, "rev-vdW-DF2_prefactor_over_the_top_at_300_°C_per_s": "1.2e+13", "log10_rate_constant_per_s": {"rev-vdW-DF2": [-2.7, 0.1, 2.1], "r²SCAN+rVV10": [-5.0, -1.8, 0.5], "optB88-vdW": [-1.5, 1.1, 2.9], "RPBE": [-1.2, 1.3, 3.1], "range": [3.8, 3.1, 2.6], "range_without_RPBE": [3.5, 2.9, 2.4]}}}, "in_rev-vdW-DF2": {"apart": {"cyclo[CH(O)CH2CH2CHCHCH]*": "O to 2 Ru; C to 1 Ru (×2); C to 2 Ru", "chd*": "C to 1 Ru (×3); C to 2 Ru; H to 1 Ru", "O*": "O to 3 Ru"}, "along_the_path": {"before": {"eV_against_the_top_on_the_structures_mesh": -0.63, "parting_O1–C2_Å": 1.45, "bonded": "O to 2 Ru; C to 1 Ru (×2); C to 2 Ru"}, "top": {"eV_against_the_top_on_the_structures_mesh": 0.0, "parting_O1–C2_Å": 1.99, "bonded": "O to 3 Ru; C to 1 Ru (×3)"}, "after": {"eV_against_the_top_on_the_structures_mesh": -1.2, "parting_O1–C2_Å": 3.53, "bonded": "O to 3 Ru; C to 1 Ru (×3); C to 2 Ru"}}, "at_the_top": {"bonds_to_the_slab_Å": {"O1–Ru(s)": [2.03, 2.06, 2.23], "C4–Ru(s)": [2.25], "C6–Ru(s)": [2.46], "C8–Ru(s)": [2.21]}, "own_bonds_Å": {"C2–C4": 1.43, "C4–C6": 1.46, "C6–C8": 1.43, "C8–C10": 1.53, "C2–C13": 1.5, "C10–C13": 1.54}, "bader_charge_e": -0.84, "bader_charges_e": {"O1": -0.86, "C2": 0.1, "C4": -0.13, "C6": -0.13, "C8": -0.12, "C10": 0.03, "C13": 0.05}, "work_function_eV": {"clean": 5.3, "with_it": 4.12}, "d_band_centre_of_the_bonded_atoms_when_clean_eV": -1.46, "largest_move_of_a_slab_atom_Å": 0.08, "wavenumbers_cm-1": "408i 78 93 122 180 198 238 301 351 388 442 505 532 545 696 719 762 812 864 882 915 934 955 1005 1051 1103 1123 1154 1206 1258 1284 1326 1352 1361 1366 1397 1405 2674 2876 2899 2953 2980 3005 3020 3072", "structure_Å": "O1 0.00 0.00 1.41; C2 -1.10 0.85 2.84; H3 -1.26 -0.14 3.27; C4 -2.24 1.48 2.26; H5 -3.21 0.99 2.45; C6 -2.25 2.93 2.12; H7 -3.22 3.44 2.24; C8 -1.06 3.72 2.28; H9 -1.24 4.76 2.58; C10 0.18 3.08 2.88; H11 0.61 3.75 3.64; H12 0.99 2.96 2.12; C13 -0.07 1.70 3.52; H14 0.87 1.14 3.64; H15 -0.47 1.85 4.54; Ru(s) 1.51 -0.92 0.06; Ru(s) 0.18 1.42 -0.03; Ru(s) -1.21 -0.93 0.03; Ru(s) -2.53 1.41 0.03; Ru(s) -1.16 3.79 0.08"}}, "run_times": ["a search for a fragment's poses with the learned potential PET-MAD (79 atoms): 417 s on 16 vCPUs (AMD EPYC).", "a search for a step's saddles with the learned potential PET-MAD (79 atoms): 604 s on 16 vCPUs (AMD EPYC).", "rev-vdW-DF2 search for a saddle and its ends in our DFT code, with the learned potential PET-MAD choosing the steps (79 atoms): 867 s on 16 vCPUs (AMD EPYC).", "rev-vdW-DF2 relaxation of a slab in our DFT code (64 atoms): 29 s on 16 vCPUs (AMD EPYC).", "rev-vdW-DF2 single point on a slab in our DFT code, with a search for lower electronic states, 3 runs (64 to 79 atoms): 18 to 319 s each on 16 vCPUs (AMD EPYC).", "r²SCAN+rVV10 single point on a slab in our DFT code, with a search for lower electronic states, 2 runs (64 to 79 atoms): 115 to 223 s each on 16 vCPUs (AMD EPYC).", "optB88-vdW single point on a slab in our DFT code, with a search for lower electronic states, 2 runs (64 to 79 atoms): 35 to 55 s each on 16 vCPUs (AMD EPYC).", "RPBE single point on a slab in our DFT code, with a search for lower electronic states, 2 runs (64 to 79 atoms): 31 to 35 s each on 16 vCPUs (AMD EPYC).", "searches for saddles and their ends with a learned potential, and not DFT (79 atoms): 18 s on one shared H100.", "rev-vdW-DF2 force constants of an adsorbate by finite differences in our DFT code, 3 runs (79 atoms): 426 to 557 s each on 16 vCPUs (AMD EPYC)."]}